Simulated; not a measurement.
{"formula": "RbSrIrCl6", "space_group": "P312", "property": "orbital make-up of the electronic states", "method": {"name": "r²SCAN+rVV10, with Löwdin's projections of the states", "program": "our DFT code", "known_error": "In our tests on 61 crystals, our DFT code and VASP agreed within 0.05 eV on a centre and 1 point on a share nine times in ten, but another choice of orbitals often changes a share by 10 to 60% of itself, and typically moves a centre by 0.1 eV, or by 0.3 for an early metal's d and 0.7 for a metal's p."}, "notes": ["Our DFT code projects the states on free atoms' orbitals, made orthogonal by Löwdin's method, and our own script averages over energy, so counts and shares are approximate.", "A shell's centre is the mean energy of the middle 80% of its filled states, over all its element's atoms, and its marks are the means around their 10% and 90% points. Its count includes its share of the bonds, so a formally empty shell has one too.", "Energies are from the valence-band top, and states are counted down to −12 eV, or −17 for Rb 4p and Cl 3p. A shell may have gaps between its marks, so its centre is a mean and needn't be a level. Weight in a distant band can pull a mark far out, and the centre too.", "The shares of the highest filled and the lowest empty state are means over any states that are degenerate with them. Those within 0.3 eV can differ, since a flatter band nearby can outweigh that state.", "The rest of the states lies in shells that aren't named, such as most elements' outer s, or in no orbital, as between the atoms. Most metals' empty p shells aren't projected on, so their neighbours' counts and shares take in part of that weight.", "The empty d shell of Sr is projected on for the shares, and not for the counts.", "The d shell of Sr is wide enough to take in part of the neighbours' states, so its weight in the filled states can be too high.", "These states are calculated without spin–orbit coupling, which would split Ir 5d and Rb 4p.", "The remaining notes are on the crystal's structure and ground state.", "In our tests on compounds of Rh, Ir, Pd, Pt or Au with oxygen or a halogen, the gap in r²SCAN+rVV10 was typically 30 to 50% narrower than HSE06's, which may itself be too wide.", "With spin–orbit coupling a gap in r²SCAN+rVV10 is usually too narrow, so it needn't be nearer the real one than the gap without."], "structure": {"cell": {"a": 6.862, "c": 6.883}, "sites": [["Rb", "1a", 0, 0, 0], ["Sr", "1d", "1/3", "2/3", 0.5], ["Ir", "1f", "2/3", "1/3", 0.5], ["Cl", "6l", 0.3905, 0.0562, 0.7049]], "relaxed_in": "r²SCAN+rVV10", "starting_structure": "a calculated one from the Alexandria database"}, "values": {"filled_shells": {"Rb 4p": {"electrons_per_atom": 6.0, "centre_eV": -9.92, "lower_mark_eV": -9.9, "upper_mark_eV": -9.9}, "Ir 5d": {"electrons_per_atom": 7.4, "centre_eV": -2.04, "lower_mark_eV": -4.8, "upper_mark_eV": -0.1}, "Cl 3p": {"electrons_per_atom": 5.5, "centre_eV": -2.88, "lower_mark_eV": -4.7, "upper_mark_eV": -1.4}}, "shares_within_0.3_eV_of_the_valence_band_top_percent": {"Ir 5d": 66, "Cl 3p": 31, "Sr 4d": 1, "the rest": 2}, "shares_within_0.3_eV_of_the_conduction_band_bottom_percent": {"Ir 5d": 52, "Cl 3p": 36, "Sr 4d": 2, "the rest": 10}, "shares_of_the_highest_filled_state_percent": {"Ir 5d": 63, "Cl 3p": 36, "Sr 4d": 1, "the rest": 1}, "shares_of_the_lowest_empty_state_percent": {"Ir 5d": 51, "Cl 3p": 34, "Sr 4d": 4, "the rest": 11}}, "ground_state": {"method": "r²SCAN+rVV10", "program": "our DFT code", "energy_above_hull_meV_per_atom": 84, "magnetic_order": "none"}, "notes_on_the_results": {"notes": ["The highest energy at which Rb 4p holds most of the states is −9.86 eV, and the next band begins 4.35 eV above that."]}, "run_times": {"this_property": ["Our DFT code, r²SCAN+rVV10 single point with density of states, 2 runs (9 atoms, 100 k-points, 800-point k-mesh for the density of states): 20 to 27 s each on 16 vCPUs (Intel Xeon).", "Of these, the runs added for the analysis of the shells (methods run: r²SCAN+rVV10) used 5.3 vCPU-minutes.", "Of these, the runs added for the analysis of the band edges (methods run: r²SCAN+rVV10) used 7.2 vCPU-minutes.", "A calculation may also rest on runs that weren't added for it."]}}